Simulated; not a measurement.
{"material": "amorphous Al₅₇Hf₄₃ oxynitride with 50% N", "nominal_atomic_percent": {"Al": 24.03, "Hf": 18.13, "N": 28.92, "O": 28.92}, "how_its_cells_were_made": "The learned potential PET-MAD-S 1.6 cooled 6 melts of about 100 atoms (starting temperature 4100 to 4500 K) at 90 to 290 K/ps, with its pressure corrected to DFT's, to 45% of their starting temperature, and then to 300 K in a few ps. VASP, in r²SCAN+rVV10 without spin, then relaxed each glass's atoms and volume at 0 K. Springs kept the hot anions from pairing. So fast a quench leaves more disorder than a real glass has, and the composition may really crystallise or unmix.", "cell": "Number 4 of 6. One cell's values scatter about the glass's.", "atoms_in_the_cell": {"Al": 24, "Hf": 19, "N": 30, "O": 29}, "structure": {"method": "A learned potential's quench, last relaxed in r²SCAN+rVV10 by our DFT code.", "cubic_cell_side_angstrom": 10.648, "positions_angstrom": {"Al": [[6.8, 1.74, 9.35], [7.24, 3.11, 6.93], [3.61, 2.47, 3.35], [6.91, 9.27, 8.83], [6.26, 5.07, 9.6], [4.55, 6.06, 3.13], [7.55, 2.0, 1.22], [1.28, 3.54, 8.58], [7.18, 6.85, 7.06], [1.8, 2.53, 0.89], [4.44, 7.45, 8.44], [10.41, 9.43, 5.58], [2.91, 10.59, 5.34], [5.44, 8.8, 5.9], [8.87, 9.73, 2.62], [9.24, 5.29, 5.12], [7.64, 0.16, 6.47], [4.86, 3.31, 1.21], [4.14, 9.04, 3.04], [1.09, 9.13, 3.07], [10.19, 1.68, 6.46], [4.4, 10.38, 8.48], [7.72, 8.07, 4.29], [9.99, 1.49, 10.25]], "Hf": [[10.19, 4.42, 0.48], [1.04, 6.64, 8.23], [9.72, 9.27, 8.34], [1.8, 0.76, 8.64], [9.53, 2.44, 3.09], [1.24, 5.63, 2.84], [6.16, 0.8, 3.81], [6.51, 3.84, 4.34], [6.45, 8.06, 0.85], [8.03, 5.57, 2.32], [9.65, 7.52, 0.34], [4.57, 0.48, 0.74], [4.6, 2.18, 6.55], [2.37, 8.6, 0.2], [2.31, 7.74, 5.43], [4.27, 5.47, 6.44], [9.18, 4.44, 8.32], [1.41, 3.62, 5.59], [3.11, 5.5, 0.22]], "N": [[3.91, 9.03, 4.9], [10.28, 3.16, 9.46], [8.55, 3.58, 1.52], [3.38, 2.03, 1.58], [7.25, 3.58, 8.76], [0.07, 0.11, 9.32], [9.49, 0.01, 6.6], [3.17, 10.31, 9.88], [1.17, 2.18, 7.18], [8.48, 3.92, 4.12], [8.15, 0.91, 2.78], [5.28, 8.98, 7.74], [3.91, 1.37, 4.8], [1.44, 4.3, 1.2], [2.98, 6.95, 7.3], [3.75, 7.36, 10.13], [9.86, 5.94, 9.6], [0.31, 8.14, 6.92], [7.03, 6.1, 0.49], [10.01, 6.04, 1.85], [7.67, 8.33, 2.39], [5.55, 2.68, 3.02], [5.78, 6.19, 8.12], [8.28, 8.64, 10.02], [5.27, 10.3, 2.44], [5.93, 1.97, 0.38], [1.33, 9.88, 4.76], [6.66, 1.67, 5.86], [3.49, 6.14, 4.65], [5.74, 4.01, 6.21]], "O": [[5.8, 9.71, 10.24], [2.13, 2.37, 9.75], [9.21, 9.16, 4.31], [0.3, 5.09, 4.69], [8.59, 6.56, 4.18], [0.67, 8.1, 9.78], [2.07, 6.88, 1.4], [0.5, 4.81, 7.3], [1.16, 7.49, 3.75], [4.78, 4.37, 10.34], [9.0, 2.94, 6.8], [3.2, 3.8, 6.71], [0.14, 1.87, 1.27], [4.04, 4.83, 2.0], [7.38, 0.27, 8.25], [5.1, 1.4, 8.39], [0.03, 2.21, 4.77], [7.92, 8.44, 7.46], [6.4, 7.35, 5.51], [8.29, 1.29, 10.44], [2.34, 3.6, 3.83], [2.61, 9.41, 2.13], [8.44, 5.63, 6.7], [3.19, 0.16, 7.13], [2.08, 5.03, 9.22], [10.43, 9.26, 1.84], [4.83, 7.6, 2.3], [6.2, 5.53, 3.41], [6.77, 9.79, 5.15]]}}, "density": {"method": "The volume that VASP's r²SCAN+rVV10 gave after the learned potential's quench.", "known_error": "It was 4% from the measured density (root mean square) in 45 oxide glasses and dense films.", "g_per_cm3": 6.77}, "thermal_conductivity": {"method": "Calculated by the harmonic theory of Allen and Feldman, in r²SCAN+rVV10 without spin, by our plane-wave PAW DFT code. That relaxed the cell's atoms again at its volume, to 0.003 eV/Å, and found its force constants by perturbation theory, at 500 eV and Γ. They were interpolated to 4×4×4 wavevectors, with the long-ranged forces of the Born charges. A mode's diffusivity sums its couplings to the others by the heat flux, and we gave that sum's delta function a Gaussian's standard deviation of 1.4 meV, which is four spacings of the lower half of the modes. The modes have Bose–Einstein statistics, and the structure is frozen at every temperature. Anharmonicity, the long free paths of sound waves, any electrons' heat and a film's interfaces are left out.", "known_error": "It usually reads low, and it failed its check on films. For about 55 bulk oxide glasses at room temperature, it gave a median 0.8 of the measured value, and 0.65 to 1.1 for eight in ten. About a quarter of those were measured as diffusivities, which we multiplied by our own heat capacities. For 19 oxide and nitride films the median was 0.8 too, but that range was 0.5 to 1.6, and it predicted the changes between one laboratory's films no better than assuming none. In–Zn and In–Ga–Zn oxides read 0.45 to 0.75, and no oxide of Hf or Zr could be checked. Other temperatures are nearly unchecked, and the cold values can be much lower still, as Si₃N₄'s was at 100 K.", "at_300_k_w_per_m_k": 0.821, "along_x_y_and_z_at_300_k_w_per_m_k": [0.834, 0.813, 0.817], "by_temperature_w_per_m_k": {"100 K": 0.338, "150 K": 0.503, "200 K": 0.639, "250 K": 0.743, "300 K": 0.821, "400 K": 0.923, "500 K": 0.982, "600 K": 1.02}}, "dielectric_response": {"method": "Perturbation theory in r²SCAN+rVV10 by our DFT code, on a shifted 2×2×2 mesh, with the ions' part from the harmonic modes at Γ. One soft mode can dominate that part in a cell.", "known_error": "These weren't themselves checked against measurements. In 356 oxide cells both constants were a median 2% above those of a method in VASP, whose static constant erred by about 25% against measured oxides. That one was 1.6 to 1.8 times too high for five of nine films with much La or Zr, and only 0.4 to 0.6 of the four highest measured constants, those of Nb₂O₅, SrTa₂O₆, LaLuO₃ and a bismuth borate.", "electronic_dielectric_constant": 4.81, "static_dielectric_constant": 19.4, "mean_born_charges_e": {"Al": 2.85, "Hf": 4.47, "N": -2.81, "O": -2.37}}, "notes_on_the_results": {"remarks": ["1 of the 6 melts showed Bragg peaks at first, and ended amorphous only when cooled again, faster."]}, "run_times": ["r²SCAN+rVV10 relaxation, perturbation theory with a field and Allen–Feldman sums in our DFT code (102 atoms): 623 s on 16 vCPUs (AMD EPYC)."]}